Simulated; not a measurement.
{"fragment": "MoO2F2", "formula": "MoO2F2", "covered_by": "CH3*, 8 in the cell, or 7.1 a nm²", "face": "Mo(110)", "about": "Part of a network of reactions for the thermal atomic layer deposition of Mo on itself. The slab was cut from the crystal at rev-vdW-DF2's lattice (a = 3.149 Å), and is 6.7 Å thick, with its lowest 50% of atoms held. In rev-vdW-DF2's tests of this slab with Cl, CO and an adatom, a finer k-mesh than the energies' moved an energy of adsorption by up to 0.03 eV (1.5%), a wider cell (where the site was the same) by 0.02 eV (0.8%), and more held layers by 0.02 eV (0.9%), where the percentages are of those energies' mean size. ", "method": "Plane-wave PAW DFT in our DFT code. rev-vdW-DF2 made the structures and vibrations, from starts that learned potentials proposed, and r²SCAN+rVV10, optB88-vdW and RPBE are single points on those structures. optB88-vdW is close kin to rev-vdW-DF2, so their agreement shows little. RPBE has no dispersion, so it binds large fragments too weakly, to the slab and to each other. A star marks what is adsorbed. Energies are electronic, with no zero-point energy unless they say so. PET-MAD ran with D3 dispersion. The slab is Mo64, with its lowest 32 atoms held, in a cell of 1.12 nm² by 22.5 Å, with a dipole correction. Its k-mesh is 2×2 shifted for structures and 3×3 for energies, which are extrapolated from a Gaussian smearing of 0.2 eV. Each energy had a search for lower electronic states. rev-vdW-DF2's also tested for a magnet, and the other methods have spin only where it found one. In a bond or a structure the slab's atoms are marked (s) and the layer's (l), and z is from the slab's highest atom under the layer alone. Atoms count as bonded within 1.22 times the sum of their covalent radii plus 0.1 Å, and hollows of different stacking aren't told apart. Wavenumbers are with the slab held still, so by the reduced mass the stretch of a bond to one of its atoms is too low, by up to about half where that atom is much the lighter. The layer is held still too, so the stretch of a heavy atom's bond to one of its light atoms can be several times too low. The layer's copies are spectators, and whatever the equation names is added to them. Every structure has that same count, which stay whole on the slab but are arranged anew, and its energy is taken against the layer alone, as its own search arranged it, which needn't be the lowest way. What is added can squeeze the spectators into the rest of a small cell, which can cost more than on a wide face at this coverage. Only a metal atom that is added, bare or in a complex, may bond to spectators, and not if one of its ligands is their like. Any other bond to one counts as another species, and so as another step. Whether such a layer would form, or last at a process's temperature, isn't tested here.", "the_layer_alone_in_rev-vdW-DF2": {"copies_by_their_bonds": {"C to 2 Mo; H to 1 Mo": 3, "C to 3 Mo": 3, "C to 2 Mo": 2}}, "known_errors": ["Against 9 binding energies of H, O and small molecules on Ru, Rh and Ir, derived from measurements, the mean absolute error was 0.33 eV (29% of the mean size) in rev-vdW-DF2, 0.49 (43%) in r²SCAN+rVV10, 0.33 (29%) in optB88-vdW and 0.29 (25%) in RPBE. In rev-vdW-DF2, all of them were too strong. RPBE's error is mostly that of NH₃ and two alkanes, which it binds too weakly or not at all. In rev-vdW-DF2, 7 differences between them of over 0.2 eV (0.61 on average) were 25% off, and 100% had the right sign. So rev-vdW-DF2 missed our pass mark (0.2 eV and 25%, with differences under 50% off and 85% right in sign). Trends between faces are barely tested. No measured case had a halogen, a precursor or a large ligand, or was on Mo or a compound.", "In all 26 whole reactions that were checked against tabulated enthalpies (of metal halides, carbonyls and RuO₄), all four methods put the way from the gaseous precursor to the film too far uphill, by a mean 1.6 to 1.9 eV a molecule (47% to 57% of the mean size). Their spread doesn't show this error, and how it's shared among the steps is unknown.", "That check is of clean faces. Among spectators only two values were checked, water's binding among O on Ru and CO's barrier to burning among O on Rh (with 0.44 of a layer, against the measured 0.5), and the mean absolute error was 0.18 eV (20% of the mean size) in rev-vdW-DF2, 0.33 (37%) in r²SCAN+rVV10, 0.18 (21%) in optB88-vdW and 0.27 (30%) in RPBE. These are too few for a pass.", "A lower arrangement may exist. A fragment that is no step's reactant has seldom had such a start.", "Of 161 random states and tops on covered faces, a search twice as long from another seed found one lower by over 0.1 eV for 29 (18%), by 1.12 eV at most, and only a higher one for 25. It found one for 1 of the 2 that had none.", "In 14 random cases with no spin in the narrower cells, VASP's r²SCAN+rVV10 gave the saddles' heights over their two ends within 0.008 eV of this program's on average (1.0% of their mean size), and 0.04 eV at worst."], "search": "The learned potential PET-MAD relaxed 56 starts, and then 32 changes to the lowest. The starts brought the free molecule down onto the layer or into a hole in it, or took its poses from the clean face, so a lower form may lie behind a barrier. Another learned potential relaxed the lowest again. DFT relaxed 5 of the proposed structures.", "reaction": "MoO2F2(g) → MoO2F2*", "its_energy_eV": {"covered": {"rev-vdW-DF2": -3.02, "r²SCAN+rVV10": -3.58, "optB88-vdW": -3.0, "RPBE": -0.79, "range": "2.79 eV, 107% of their mean size (0.58 eV without RPBE)", "signs": "agree"}, "clean": {"rev-vdW-DF2": -4.05, "r²SCAN+rVV10": -4.54, "optB88-vdW": -4.08, "RPBE": -2.51}}, "rise_from_the_clean_face_eV": {"rev-vdW-DF2": 1.03, "r²SCAN+rVV10": 0.96, "optB88-vdW": 1.08, "RPBE": 1.72, "range": "0.76 eV, 63% of their mean size (0.12 eV without RPBE)", "signs": "agree"}, "entrance": "PET-MAD pressed the molecule through the layer onto the slab and lifted it off in several ways, and DFT relaxed only the highest point of the lowest one or two, with the height of its centre held and springs that keep its bonds from stretching far, which can raise it. A point whose layer then moved by over 0.8 Å is passed over, so the easiest way in may be lower. It lay 4.9 Å from the slab, and at -0.21 eV against the free molecule in rev-vdW-DF2. So no clear barrier over the gas was seen, but the potential may hide one further in.", "in_rev-vdW-DF2": {"bonded": "Mo to 4 Mo; O to 3 Mo (×2)", "bonded_on_the_clean_face": "Mo to 4 Mo; O to 3 Mo (×2)", "bonds_to_the_slab_Å": {"Mo1–Mo(s)": [2.56, 2.58, 3.07, 3.07], "O4–Mo(s)": [2.06, 2.11, 2.22], "O5–Mo(s)": [2.06, 2.12, 2.21]}, "own_bonds_Å": {"Mo1–F2": 1.93, "Mo1–F3": 1.92, "Mo1–O4": 2.06, "Mo1–O5": 2.08}, "bader_charge_e": -2.06, "bader_charges_e": {"Mo1": 1.47, "F2": -0.66, "F3": -0.66, "O4": -1.1, "O5": -1.1}, "work_function_eV": {"the_layer_alone": 3.7, "with_it": 4.56}, "wavenumbers_cm-1": "94 109 136 168 197 207 268 355 394 408 425 511 530 554 581", "to_the_nearest_spectators_Å": ["F2–H(l) 2.04", "F3–H(l) 2.18", "Mo1–H(l) 2.59"], "structure_Å": "Mo1 0.00 0.00 1.92; F2 1.43 -0.22 3.19; F3 -0.74 1.23 3.19; O4 -1.91 -0.11 1.17; O5 0.47 -1.89 1.19; Mo(s) -0.75 -1.12 -0.28; Mo(s) -1.75 1.48 -0.12; Mo(s) 2.05 -1.18 -0.04; Mo(s) 1.05 1.36 0.02; Mo(s) -3.47 -1.26 0.10; Mo(s) 0.19 -3.69 -0.06; H(l) 2.58 -1.69 2.38; H(l) -1.58 3.07 2.39; H(l) 1.74 1.92 2.09"}, "doubts": ["Some of these results are doubtful; see the notes after them."], "notes_on_the_results": {"doubts": ["On PET-MAD 37 of 112 starts of MoO2F2* on the clean face broke up, so it may split as it lands. Its state is only the lowest that stayed whole."]}, "run_times": ["a search for a fragment's layers with the learned potential PET-MAD (128 atoms): 2,259 s on 16 vCPUs (AMD EPYC).", "anneals by molecular dynamics, and relaxations with a learned potential, and not DFT (96 atoms): 105 s on one shared H100.", "relaxations with a learned potential, and not DFT, 2 runs (96 to 101 atoms): 1 to 2 s each on one shared H100.", "rev-vdW-DF2 relaxation of a slab in our DFT code, 10 runs (96 to 101 atoms): 73 to 403 s each on 16 vCPUs (AMD EPYC, Intel Xeon).", "rev-vdW-DF2 single point on a slab in our DFT code, with a search for lower electronic states, 7 runs (96 to 101 atoms): 28 to 460 s each on 16 vCPUs (AMD EPYC, Intel Xeon).", "a search for a fragment's poses with the learned potential PET-MAD (69 atoms): 888 s on 16 vCPUs (AMD EPYC).", "a search for a fragment's poses among spectators with the learned potential PET-MAD (101 atoms): 798 s on 16 vCPUs (AMD EPYC).", "r²SCAN+rVV10 single point on a slab in our DFT code, with a search for lower electronic states, 4 runs (96 to 101 atoms): 147 to 362 s each on 16 vCPUs (AMD EPYC, Intel Xeon).", "optB88-vdW single point on a slab in our DFT code, with a search for lower electronic states, 4 runs (96 to 101 atoms): 65 to 227 s each on 16 vCPUs (AMD EPYC, Intel Xeon).", "RPBE single point on a slab in our DFT code, with a search for lower electronic states, 4 runs (96 to 101 atoms): 51 to 281 s each on 16 vCPUs (AMD EPYC, Intel Xeon).", "rev-vdW-DF2 force constants of an adsorbate by finite differences in our DFT code (101 atoms): 360 s on 16 vCPUs (AMD EPYC).", "rev-vdW-DF2 relaxation with a molecule's height held in our DFT code, with the learned potential PET-MAD choosing the steps, 2 runs (101 atoms): 332 to 732 s each on 16 vCPUs (Intel Xeon)."]}